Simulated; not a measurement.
{"formula": "Cs3IrF6", "space_group": "C2/m", "property": "refractive index and optical absorption", "method": {"name": "r²SCAN with spin–orbit coupling, by independent particles, with the shift that would give HSE06's gap without the coupling, and without excitons, local fields or phonons", "program": "dft", "known_error": "In our tests it missed 15 measured gaps of compounds of Tl, Pb or Bi by 0.4 eV on average, mostly too low, and eight refractive indices were 4% too high."}, "notes": ["Each transition is smeared by 0.1 eV, which limits how well an onset is placed.", "If this gap lies between the filled and the empty d levels of Ir, excitations within that shell can absorb light far below it.", "The onsets share the error of HSE06's gap. We have no test on such crystals, and in our tests on nine compounds of Pd, Pt or Ir without moments, none an oxide, fluoride or chloride, HSE06 missed the measured gap by 0.3 eV on average, either way.", "The remaining notes are on the crystal's structure and ground state.", "In our tests on compounds of Rh, Ir, Pd, Pt or Au with oxygen or a halogen, the gap in r²SCAN was typically 30 to 50% narrower than HSE06's, which may itself be too wide.", "With spin–orbit coupling a gap in r²SCAN is usually too narrow, so it needn't be nearer the real one than the gap without."], "values": {"refractive_index_at_long_wavelengths": 1.56, "electronic_permittivity": 2.42, "refractive_index_at_589_nm": 1.57, "birefringence_at_long_wavelengths": 0.003, "birefringence_at_589_nm": 0.004, "abbe_number": 71, "onset_of_direct_absorption_at_1_per_μm_eV": 6.27, "onset_above_band_gap_eV": 1.92, "onset_of_direct_absorption_at_10_per_μm_eV": 8.78, "direct_absorption_at_589_nm_per_μm": 0, "efficiency_of_an_ideal_solar_cell_0.5_μm_thick_by_direct_absorption_percent": 0.0}, "structure": {"cell": {"a": 11.381, "b": 6.5, "c": 6.986, "beta": 123.42}, "sites": [["Cs", "2a", 0, 0, 0], ["Cs", "4i", 0.2377, 0, 0.7321], ["Ir", "2d", 0, 0.5, 0.5], ["F", "4i", 0.2985, 0, 0.2256], ["F", "8j", 0.0433, 0.2823, 0.3412]], "relaxed_in": "r²SCAN", "starting_structure": "a calculated one from the Alexandria database"}, "ground_state": {"method": "r²SCAN", "program": "dft", "energy_above_hull_meV_per_atom": 8, "magnetic_order": "none"}, "notes_on_the_results": {"notes": ["Every transition is moved up by 1.62 eV, which without the coupling would make the least direct gap 4.74 eV, as in HSE06. The coupling narrows r²SCAN's least direct gap by 0.33 eV, to 2.79 eV, which the shift makes 4.41 eV. It narrows r²SCAN's band gap by 0.33 eV, and the same change turns the 4.68 eV in HSE06 into 4.35 eV.", "Direct absorption that is under 1 per μm, but can still matter in a thick piece, begins at the least direct gap of 4.41 eV.", "Some polarisation reaches 1 per μm at 5.97 eV, and at 6.33 eV all of them do, a spread of 0.36 eV. The first polarisation lies at 6° from c and the last along b, 90° apart. In between, the strongest absorption falls back to 0.95 per μm, at 6.16 eV.", "Up to 11 eV, the mean ε₂, smoothed by 0.1 eV, has peaks of 0.20 at 7.3 eV, 2.6 at 9.2 eV and 3.5 at 10.0 eV.", "Without the coupling, by the same functional and shift, absorption would reach 1 per μm at 6.36 eV, which is 1.68 eV above its band gap of 4.68 eV; the spread between polarisations would be 0.38 eV; the index at 589 nm would be 1.57; the Abbe number would be 71.2; a film's efficiency would be 0.0%.", "HSE06's own gap with the coupling is 4.24 eV, where this spectrum takes 4.35."]}, "run_times": {"this_property": ["r²SCAN single point (10 atoms, 48 k-points): 10 s on 4 vCPUs (Intel Xeon).", "HSE06 single point with band energies (10 atoms, 3×3×3 k-mesh, bands at 6 k-points): 9 s on 16 vCPUs (AMD EPYC).", "r²SCAN+SOC single point with band energies (10 atoms, 48 k-points, with a search for the band edges over many further k-points): 19 s on 16 vCPUs (Intel Xeon).", "r²SCAN+SOC single point with independent-particle optics (10 atoms, 75 k-points, 2,025-point k-mesh for the optics, 180 bands): 11 min on 16 vCPUs (Intel Xeon).", "r²SCAN single point with independent-particle optics (10 atoms, 75 k-points, 2,025-point k-mesh for the optics, 90 bands): 39 s on 16 vCPUs (AMD EPYC).", "r²SCAN single point with independent-particle optics (10 atoms, 72 k-points, 36-point k-mesh for the optics, 90 bands, k·p interpolation between the k-points): 37 s on 4 vCPUs (Intel Xeon).", "Together these used 3.3 vCPU-hours."]}}